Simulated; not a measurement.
{"formula": "KSb", "space_group": "P2_1/c", "property": "an insulator's quasiparticle gap, with spin–orbit coupling", "method": {"name": "G₀W₀ with spin–orbit coupling, starting from the crystal as relaxed in r²SCAN+rVV10", "program": "dft", "run_in": "G₀W₀ with spin–orbit coupling", "as_run": ["G₀W₀ from r²SCAN, by the DFT code, on the structure that r²SCAN+rVV10 relaxed in the DFT code, with the screening's full dependence on frequency and without phonons. Each band edge is then moved as spin–orbit coupling moves it in r²SCAN."], "by_quantity": ["band gap, least direct gap: G₀W₀ from r²SCAN, plus r²SCAN's shift by spin–orbit coupling"], "in_general": "One step of many-body perturbation theory corrects the band edges, usually r²SCAN's. With elements beyond Ni, each then moves as spin–orbit coupling moves it in r²SCAN. Excitons and phonons are left out. On 23 heavy-atom crystals it missed measured gaps by 0.2 eV on average and 0.9 at worst, mostly too wide. Beyond those, CsF's was 0.8 too narrow. Copper's filled d levels make gaps about 1 eV too narrow, probably partly because our basis is incomplete. The DFT code calculates the quasiparticle levels, and r²SCAN's with and without the coupling. Our own scripts extrapolate the first in plane waves and k-points, interpolate them onto the crystal's denser bands, and add the coupling's effect.", "caveats": ["No parameter was fitted to measurement, but r²SCAN is G₀W₀'s usual start here because it came nearest to measured gaps in tests, which may have included this crystal."]}, "notes": ["G₀W₀ from r²SCAN, by the DFT code, on the structure that r²SCAN+rVV10 relaxed in the DFT code, with the screening's full dependence on frequency and without phonons. Each band edge is then moved as spin–orbit coupling moves it in r²SCAN."], "caution": "Some of these results are doubtful; see the notes after them.", "structure": {"cell": {"a": 7.149, "b": 6.932, "c": 13.352, "beta": 115.02}, "sites": [["K", "4e", 0.2205, 0.0992, 0.3313], ["K", "4e", 0.2403, 0.6675, 0.5325], ["Sb", "4e", 0.3175, 0.1677, 0.6217], ["Sb", "4e", 0.3207, 0.5995, 0.2869]], "relaxed_in": "r²SCAN+rVV10", "starting_structure": "a measured one from the Crystallography Open Database"}, "values": {"band_gap_by_G₀W₀_plus_r²SCAN's_shift_by_spin–orbit_coupling_in_eV": 1.52, "least_direct_gap_by_G₀W₀_plus_r²SCAN's_shift_by_spin–orbit_coupling_in_eV": 1.55, "excess_of_the_least_direct_gap_over_the_band_gap_by_G₀W₀_plus_r²SCAN's_shift_by_spin–orbit_coupling_in_eV": 0.02}, "notes_on_the_results": {"notes": ["Band gap in G₀W₀, with spin–orbit coupling: 1.52 eV, indirect, from a point near k = (0.17, 0, 0.25) to a point near k = (0.25, 0, −0.04). At their nearest, the two edges' k-points lie 0.14 Å⁻¹ apart. The least direct gap is 1.55 eV, at a point near k = (0.21, 0, 0.03). Here k is in the reciprocal axes of the conventional cell. Without the coupling the band gap is 1.56 eV. The steps and the error that follow are of that gap.", "In r²SCAN without rVV10, G₀W₀'s two edge states lie 0.96 eV apart. With bare exact exchange in place of r²SCAN's exchange and correlation they would lie 5.5 eV apart, so screening takes back 4.0 eV. The quasiparticles' weights Z are 0.73 at the top and 0.75 at the bottom.", "Convergence: 8 k-points, with the screening and the empty bands cut off at 100 eV, give an unconverged 1.52 eV. Extrapolating the mesh, from 4 and 8 points, changes that by +0.04 eV. Extrapolating the basis, by runs with harder PAW files and cutoffs of up to 260 eV on a coarser mesh, and by a remainder that is fitted to higher cutoffs in small cells, changes it by −0.01 eV. An edge lies between the mesh's points, where the correction is interpolated. The numerical error is about ±0.06 eV, mostly from the basis."], "on_the_method": {"caveats": ["An edge lies between the mesh's points, where the correction is interpolated. The numerical error is about ±0.06 eV, mostly from the basis."], "uncertainty_of_the_calculation": {"band gap": "0.06 eV"}}}, "run_times": {"this_calculation": ["G₀W₀@r²SCAN quasiparticle energies with their ground state, 3 runs (16 atoms): from 16 s (4 k-points, 1,457 bands, 100 eV screening cutoff) to 42 s (2 k-points, 3,005 bands, 165 eV screening cutoff) on 16 vCPUs (AMD EPYC), summing to 83 s.", "G₀W₀@r²SCAN quasiparticle energies with their ground state, 2 runs (16 atoms, 2 k-points): 70 s (1,457 bands, 100 eV screening cutoff) and 2.1 min (1,585 bands, 105 eV screening cutoff) on 4 vCPUs (Intel Xeon).", "G₀W₀@r²SCAN quasiparticle energies with their ground state (16 atoms, 2 k-points, 5,828 bands, 260 eV screening cutoff): 2.9 min on 60 vCPUs (AMD EPYC).", "r²SCAN+rVV10 single point with band energies, 2 runs (16 atoms, 48 k-points): 7 s (bands at 1 k-point) and 17 s (bands at 4 k-points) on 16 vCPUs.", "r²SCAN single point (16 atoms, 18 k-points): 23 s on 4 vCPUs (Intel Xeon).", "r²SCAN single point (16 atoms, 72 k-points): 11 s on 16 vCPUs (AMD EPYC).", "r²SCAN single point with band energies, 4 runs (16 atoms, 48 k-points): from 7 s (bands at 33 k-points) to 18 s (bands at 91 k-points) on 16 vCPUs (AMD EPYC), summing to 42 s.", "r²SCAN+SOC single point with band energies (16 atoms, 36 k-points, with a search for the band edges over many further k-points): 25 s on 16 vCPUs (AMD EPYC).", "Together these used 4.0 vCPU-hours."]}}